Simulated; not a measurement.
{"formula": "K2Pd3S4", "space_group": "Fddd", "property": "effective masses", "method": {"name": "r²SCAN without spin–orbit coupling or phonons, as the bare bands' conductivity masses, averaged over each edge's carriers at 300 K", "program": "The DFT code and BoltzTraP2 26.3.1", "known_error": "We have no test on bands as narrow as its holes', whose masses depend strongly on the functional, and whose real carriers often hop as small polarons, while in our tests the electrons' masses of 12 semiconductors were 8% off HSE06's."}, "notes": ["A carrier's mass is the harmonic mean over directions.", "The distance to the next band is the least at one k-point, among the states within 0.1 eV of the edge.", "Coordinates of k are in the reciprocal axes of the conventional cell.", "The remaining notes are on the crystal's structure and ground state.", "The gap in r²SCAN is typically 20 to 30% too narrow, by our tests."], "caution": "Some of these results are doubtful; see the notes after them.", "values": {"electron_mass_mₑ": 1.1, "electron_masses_by_direction_mₑ": {"along b": 0.81, "along c": 0.96, "along a": 1.9}, "electron_density_of_states_mass_mₑ": 3.6, "effective_density_of_conduction_states_at_300_K_per_cm3": 1.7e+20, "conduction_bottom_at": "near k = (0.2, 0.67, 0)", "distance_to_the_next_conduction_band_eV": 0.13, "hole_mass_mₑ": 6.9, "hole_masses_by_direction_mₑ": {"along b": 4.9, "along a": 6.4, "along c": 13}, "hole_density_of_states_mass_mₑ": 6.6, "effective_density_of_valence_states_at_300_K_per_cm3": 4.3e+20, "valence_top_at": "Γ", "distance_to_the_next_valence_band_eV": 0.0}, "structure": {"origin_choice": 2, "cell": {"a": 6.12, "b": 10.704, "c": 25.839}, "sites": [["K", "16g", 0.125, 0.125, 0.5467], ["Pd", "8a", 0.125, 0.125, 0.125], ["Pd", "16g", 0.125, 0.125, 0.3742], ["S", "32h", 0.1192, 0.2912, 0.0651]], "relaxed_in": "r²SCAN", "starting_structure": "a calculated one from the Materials Project"}, "ground_state": {"method": "r²SCAN", "program": "dft", "energy_above_hull_meV_per_atom": 0, "magnetic_order": "none"}, "notes_on_the_results": {"notes": ["HSE06 puts the valence top near k = (0.6, 0.2, 0.33), so the holes' masses may differ from these."]}, "run_times": {"this_property": ["r²SCAN single point with band energies, 6 runs (18 atoms, 30 k-points): from 10 s (bands at 32 k-points) to 51 s (bands at 320 k-points) on 16 vCPUs (AMD EPYC), summing to 3.1 min.", "r²SCAN single point with band energies (18 atoms, 30 k-points, bands at 2 k-points): 14 s on 4 vCPUs (AMD EPYC).", "BoltzTraP2, band interpolation and Boltzmann transport (18 atoms, 10 bands, 571 irreducible k-points): 11 s on 4 vCPUs (Intel Xeon).", "Together these used 52 vCPU-minutes."]}}